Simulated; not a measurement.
{"formula": "Rb2MoCl6", "space_group": "R-3m", "property": "electric field gradients and quadrupole couplings", "method": {"name": "r²SCAN+U+rVV10 (U = 2.7 eV on Mo)", "program": "dft", "known_error": "In our tests on 74 crystals, none a known magnet or with a U, 83 quadrupole couplings lay typically 10% from the measured ones, but small ones can be far off, and in four salts with nearly degenerate d orbitals Fe's Mössbauer splittings were mostly 1.6 to 3 times too large."}, "notes": ["The gradients are for atoms at rest. Vzz is the tensor's principal value of largest size. A coupling is the size of eQVzz/h, for the isotope's tabulated quadrupole moment Q (Stone, IAEA, INDC(NDS)-0833, 2021).", "The gradients are those of the magnetic state, whose order, uneven filling of the orbitals or slight distortion can give a site a gradient or an asymmetry that the structure's symmetry forbids. Where it makes a site's atoms differ, the largest is given. An NQR line leaves out the hyperfine field of that order, which would split it.", "The remaining notes are on the crystal's structure and ground state.", "r²SCAN+U+rVV10 can choose the wrong magnetic order, or give one to a crystal that really has none.", "With a U, an order of the d orbitals can distort a crystal far more than it really does."], "caution": "The crystal's structure or ground state is in some doubt; see the notes after the results.", "values": {"sites": {"Rb": {"Vzz_1e21_V_per_m2": 0.58, "asymmetry": 0.0, "isotope": "87Rb", "quadrupole_coupling_size_MHz": 1.88, "highest_NQR_line_MHz": 0.942}, "Mo": {"Vzz_1e21_V_per_m2": 15.8, "asymmetry": 0.0, "isotope": "95Mo", "quadrupole_coupling_size_MHz": 8.4, "highest_NQR_line_MHz": 2.52}, "Cl": {"Vzz_1e21_V_per_m2": 11.0, "asymmetry": 0.37, "Vzz_axis": "towards a neighbouring Mo", "isotope": "35Cl", "quadrupole_coupling_size_MHz": 21.6, "highest_NQR_line_MHz": 11.1}}}, "structure": {"cell": {"a": 7.001, "c": 17.233}, "sites": [["Rb", "6c", 0, 0, 0.2499], ["Mo", "3a", 0, 0, 0], ["Cl", "18h", 0.161, 0.839, 0.0807]], "relaxed_in": "r²SCAN+U+rVV10 (U = 2.7 eV on Mo)", "starting_structure": "a calculated one, made by putting other elements into a structure from the Materials Project or the Crystallography Open Database and relaxing it with the learned potential PET-OMat"}, "ground_state": {"method": "r²SCAN+U+rVV10", "program": "dft", "energy_above_hull_meV_per_atom": 0, "magnetic_order": "antiferromagnetic", "kind_of_order_is_decided_in_this_method": false}, "notes_on_the_results": {"notes": ["By Löwdin's projections, Cl's p orbital along the axis of Vzz holds 1.69 electrons, and the two across it 1.90 each on average. These counts move charge from anions to cations, so they compare only between sites with like neighbours, and to about 0.03 electron. In our tests such counts followed large changes of a gradient, but not always those of about 10%.", "The remaining notes are on the crystal's structure and ground state.", "The crystal's structure is within 0.1 Å of space group Fm-3m.", "The crystal's relaxation began in space group Fm-3m with 9 atoms in the primitive cell, and didn't keep that symmetry.", "The magnetic order is undecided, since the lowest states are too close to rank with confidence. The spins lie 7.0 Å or more apart and hardly couple, so they would be paramagnetic at all but the lowest temperatures.", "The gap depends on the order: in r²SCAN+U+rVV10 and on the same k-points, another state, with a net moment of 2.0 μB per formula unit, has a gap that is 0.24 eV narrower.", "The electrons with a U may settle in several states, and this is the lowest that a search found in this cell.", "The gap in r²SCAN+U+rVV10 may be too narrow, but a U on Mo or W can also open a gap in a crystal that is really a metal."]}, "run_times": {"this_property": ["r²SCAN+U+rVV10 single point with electric field gradients (18 atoms, 108 k-points, spin-polarised): 24 s on 16 vCPUs (Intel Xeon).", "r²SCAN+U+rVV10 single point (18 atoms, 108 k-points, spin-polarised): 39 s on 16 vCPUs (Intel Xeon).", "Together these used 17 vCPU-minutes."]}}